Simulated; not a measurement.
{"series": "Responses to fields and strains: GaN with 8 Ca on cation sites and 8 X on cation sites, in a cell of 48 formula units, as a film at 0% strain", "what_changes": "the element X", "about": "These values are gathered from the members' own records, and the series may have further members that aren't given here. A pair of members is compared in the methods that have both. The methods disagree on it if two put it in opposite orders, each by more than any stated margin, and it's otherwise too close to tell if one is within that margin. Signs are counted likewise. A percentage is null where the mean size is within the margin. Agreement between methods doesn't show that they're right.", "quantities": [{"quantity": "the wurtzite phase's static permittivity along c", "methods_and_checks": ["DFT, for one domain at 0 K, from structures that the learned potential PET-MAD proposed. Each functional has its own relaxations. Against measurements, the static permittivity of stress-free cells in r²SCAN+rVV10 had errors of +0 to +1% (2 values) in GaN."], "members": [{"member": "Ti", "r²SCAN+rVV10": 13.84, "r²SCAN": 14.1, "PBEsol": 14.77, "LDA": 14.23}, {"member": "Zr", "r²SCAN+rVV10": 14.35, "r²SCAN": 14.63, "PBEsol": 15.21, "LDA": 14.66}, {"member": "Hf", "r²SCAN+rVV10": 13.45, "r²SCAN": 13.72, "PBEsol": 14.26, "LDA": 13.69}, {"member": "Si", "r²SCAN+rVV10": 11.9, "r²SCAN": 12.22, "PBEsol": 12.59, "LDA": 12.0}], "agreement": {"margin": 0.05, "all methods": {"on_each_member's_sign": {"agree": 4, "disagree": 0}, "on_each_pair's_order": {"agree": 6, "disagree": 0}}, "r²SCAN against r²SCAN+rVV10": {"on_each_member's_sign": {"agree": 4, "disagree": 0}, "on_each_pair's_order": {"agree": 6, "disagree": 0}, "mean_difference": 0.283, "mean_absolute_difference_as_percent_of_the_mean_size": 2.1, "mean_absolute_difference_in_changes_between_members_as_percent_of_their_mean_size": 2.5}, "PBEsol against r²SCAN+rVV10": {"on_each_member's_sign": {"agree": 4, "disagree": 0}, "on_each_pair's_order": {"agree": 6, "disagree": 0}, "mean_difference": 0.823, "mean_absolute_difference_as_percent_of_the_mean_size": 6.1, "mean_absolute_difference_in_changes_between_members_as_percent_of_their_mean_size": 9.9}, "LDA against r²SCAN+rVV10": {"on_each_member's_sign": {"agree": 4, "disagree": 0}, "on_each_pair's_order": {"agree": 6, "disagree": 0}, "mean_difference": 0.26, "mean_absolute_difference_as_percent_of_the_mean_size": 1.9, "mean_absolute_difference_in_changes_between_members_as_percent_of_their_mean_size": 12.1}}}, {"quantity": "the wurtzite phase's e33, in C/m²", "methods_and_checks": ["DFT, for one domain at 0 K, from structures that the learned potential PET-MAD proposed. Each functional has its own relaxations. This quantity wasn't checked against measurements in GaN."], "members": [{"member": "Ti", "r²SCAN+rVV10": 1.16, "r²SCAN": 1.05, "PBEsol": 1.15, "LDA": 1.28}, {"member": "Zr", "r²SCAN+rVV10": 1.5, "r²SCAN": 1.37, "PBEsol": 1.48, "LDA": 1.63}, {"member": "Hf", "r²SCAN+rVV10": 1.42, "r²SCAN": 1.3, "PBEsol": 1.39, "LDA": 1.51}, {"member": "Si", "r²SCAN+rVV10": 0.74, "r²SCAN": 0.59, "PBEsol": 0.76, "LDA": 0.9}], "agreement": {"margin": 0.015, "all methods": {"on_each_member's_sign": {"agree": 4, "disagree": 0}, "on_each_pair's_order": {"agree": 6, "disagree": 0}}, "r²SCAN against r²SCAN+rVV10": {"on_each_member's_sign": {"agree": 4, "disagree": 0}, "on_each_pair's_order": {"agree": 6, "disagree": 0}, "mean_difference": -0.127, "mean_absolute_difference_as_percent_of_the_mean_size": 10.6, "mean_absolute_difference_in_changes_between_members_as_percent_of_their_mean_size": 5.1}, "PBEsol against r²SCAN+rVV10": {"on_each_member's_sign": {"agree": 4, "disagree": 0}, "on_each_pair's_order": {"agree": 6, "disagree": 0}, "mean_difference": -0.01, "mean_absolute_difference_as_percent_of_the_mean_size": 1.7, "mean_absolute_difference_in_changes_between_members_as_percent_of_their_mean_size": 6.3}, "LDA against r²SCAN+rVV10": {"on_each_member's_sign": {"agree": 4, "disagree": 0}, "on_each_pair's_order": {"agree": 6, "disagree": 0}, "mean_difference": 0.125, "mean_absolute_difference_as_percent_of_the_mean_size": 10.4, "mean_absolute_difference_in_changes_between_members_as_percent_of_their_mean_size": 8.7}}}, {"quantity": "the wurtzite phase's d33 with its plane clamped, in pm/V", "methods_and_checks": ["DFT, for one domain at 0 K, from structures that the learned potential PET-MAD proposed. Each functional has its own relaxations. This quantity wasn't checked against measurements in GaN."], "members": [{"member": "Ti", "r²SCAN+rVV10": 4.81, "r²SCAN": 4.37, "PBEsol": 5.06, "LDA": 5.3}, {"member": "Zr", "r²SCAN+rVV10": 6.95, "r²SCAN": 6.38, "PBEsol": 7.24, "LDA": 7.6}, {"member": "Hf", "r²SCAN+rVV10": 6.39, "r²SCAN": 5.86, "PBEsol": 6.61, "LDA": 6.82}, {"member": "Si", "r²SCAN+rVV10": 2.56, "r²SCAN": 2.07, "PBEsol": 2.8, "LDA": 3.06}], "agreement": {"margin": 0.05, "all methods": {"on_each_member's_sign": {"agree": 4, "disagree": 0}, "on_each_pair's_order": {"agree": 6, "disagree": 0}}, "r²SCAN against r²SCAN+rVV10": {"on_each_member's_sign": {"agree": 4, "disagree": 0}, "on_each_pair's_order": {"agree": 6, "disagree": 0}, "mean_difference": -0.507, "mean_absolute_difference_as_percent_of_the_mean_size": 9.8, "mean_absolute_difference_in_changes_between_members_as_percent_of_their_mean_size": 2.9}, "PBEsol against r²SCAN+rVV10": {"on_each_member's_sign": {"agree": 4, "disagree": 0}, "on_each_pair's_order": {"agree": 6, "disagree": 0}, "mean_difference": 0.25, "mean_absolute_difference_as_percent_of_the_mean_size": 4.8, "mean_absolute_difference_in_changes_between_members_as_percent_of_their_mean_size": 1.5}, "LDA against r²SCAN+rVV10": {"on_each_member's_sign": {"agree": 4, "disagree": 0}, "on_each_pair's_order": {"agree": 6, "disagree": 0}, "mean_difference": 0.518, "mean_absolute_difference_as_percent_of_the_mean_size": 10.0, "mean_absolute_difference_in_changes_between_members_as_percent_of_their_mean_size": 4.5}}}, {"quantity": "the wurtzite phase's thickness coupling kt², in %", "methods_and_checks": ["DFT, for one domain at 0 K, from structures that the learned potential PET-MAD proposed. Each functional has its own relaxations. This quantity wasn't checked against measurements in GaN."], "members": [{"member": "Ti", "r²SCAN+rVV10": 4.4, "r²SCAN": 3.5, "PBEsol": 4.3, "LDA": 5.1}, {"member": "Zr", "r²SCAN+rVV10": 7.6, "r²SCAN": 6.3, "PBEsol": 7.4, "LDA": 8.7}, {"member": "Hf", "r²SCAN+rVV10": 7.1, "r²SCAN": 5.9, "PBEsol": 6.8, "LDA": 7.8}, {"member": "Si", "r²SCAN+rVV10": 1.8, "r²SCAN": 1.1, "PBEsol": 1.9, "LDA": 2.5}], "agreement": {"margin": 0.15, "all methods": {"on_each_member's_sign": {"agree": 4, "disagree": 0}, "on_each_pair's_order": {"agree": 6, "disagree": 0}}, "r²SCAN against r²SCAN+rVV10": {"on_each_member's_sign": {"agree": 4, "disagree": 0}, "on_each_pair's_order": {"agree": 6, "disagree": 0}, "mean_difference": -1.02, "mean_absolute_difference_as_percent_of_the_mean_size": 19.6, "mean_absolute_difference_in_changes_between_members_as_percent_of_their_mean_size": 10.4}, "PBEsol against r²SCAN+rVV10": {"on_each_member's_sign": {"agree": 4, "disagree": 0}, "on_each_pair's_order": {"agree": 6, "disagree": 0}, "mean_difference": -0.125, "mean_absolute_difference_as_percent_of_the_mean_size": 3.3, "mean_absolute_difference_in_changes_between_members_as_percent_of_their_mean_size": 6.5}, "LDA against r²SCAN+rVV10": {"on_each_member's_sign": {"agree": 4, "disagree": 0}, "on_each_pair's_order": {"agree": 6, "disagree": 0}, "mean_difference": 0.8, "mean_absolute_difference_as_percent_of_the_mean_size": 15.3, "mean_absolute_difference_in_changes_between_members_as_percent_of_their_mean_size": 6.0}}}, {"quantity": "the wurtzite phase's C33, in GPa", "methods_and_checks": ["DFT, for one domain at 0 K, from structures that the learned potential PET-MAD proposed. Each functional has its own relaxations. Against measurements, the stiffness of stress-free cells in r²SCAN+rVV10 had errors of −2 to +5% (5 values) in GaN."], "members": [{"member": "Ti", "r²SCAN+rVV10": 242.0, "r²SCAN": 240.0, "PBEsol": 228.0, "LDA": 241.0}, {"member": "Zr", "r²SCAN+rVV10": 216.0, "r²SCAN": 215.0, "PBEsol": 204.0, "LDA": 214.0}, {"member": "Hf", "r²SCAN+rVV10": 222.0, "r²SCAN": 221.0, "PBEsol": 210.0, "LDA": 221.0}, {"member": "Si", "r²SCAN+rVV10": 289.0, "r²SCAN": 282.0, "PBEsol": 273.0, "LDA": 293.0}], "agreement": {"margin": 1.5, "all methods": {"on_each_member's_sign": {"agree": 4, "disagree": 0}, "on_each_pair's_order": {"agree": 6, "disagree": 0}}, "r²SCAN against r²SCAN+rVV10": {"on_each_member's_sign": {"agree": 4, "disagree": 0}, "on_each_pair's_order": {"agree": 6, "disagree": 0}, "mean_difference": -2.75, "mean_absolute_difference_as_percent_of_the_mean_size": 1.1, "mean_absolute_difference_in_changes_between_members_as_percent_of_their_mean_size": 7.9}, "PBEsol against r²SCAN+rVV10": {"on_each_member's_sign": {"agree": 4, "disagree": 0}, "on_each_pair's_order": {"agree": 6, "disagree": 0}, "mean_difference": -13.5, "mean_absolute_difference_as_percent_of_the_mean_size": 5.6, "mean_absolute_difference_in_changes_between_members_as_percent_of_their_mean_size": 5.9}, "LDA against r²SCAN+rVV10": {"on_each_member's_sign": {"agree": 4, "disagree": 0}, "on_each_pair's_order": {"agree": 6, "disagree": 0}, "mean_difference": 0.0, "mean_absolute_difference_as_percent_of_the_mean_size": 0.8, "mean_absolute_difference_in_changes_between_members_as_percent_of_their_mean_size": 7.5}}}]}